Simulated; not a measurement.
{"formula": "YNi3Ga2", "space_group": "P6/mmm", "property": "electron–phonon coupling and superconductivity", "method": {"name": "Harmonic phonons and their coupling to the electrons by linear response in r²SCAN, without spin–orbit coupling, and then the isotropic Eliashberg equations, with an assumed μ* of 0.13, the conventional value (arXiv:cond-mat/9604124), which we take at the phonons' root mean square energy", "program": "dft", "known_error": "In our tests on 39 superconductors it gave 0.3 to 5.5 times the measured transition temperature, and typically 1.3 times, on 20 its λ was typically 1.5 times the value inferred from experiment, and a few metals that hardly superconduct, or don't, got transitions of up to 12 K."}, "notes": ["The mesh of phonons stands for a supercell 12 Å wide. The electrons' smearing of 0.4 eV, with which the phonons were calculated, can hide a weak charge-density wave. For the sums over the Fermi surface, the phonons and their coupling were interpolated onto a much denser mesh.", "With an eighth of the points on the mesh for the Fermi surface, λ comes out within 1%. The full mesh's density of states is within 3% of the converged one. The phonons' own mesh wasn't refined. At q = (0, 0, 0.5) and q = (0.5, 0, 0.5) in the reciprocal axes of the cell that is given, where a distortion would double the primitive cell, the phonons are merely interpolated, so an instability there could be missed.", "A transition temperature of zero means that none was found down to 0.1 K.", "The remaining notes are on the crystal's structure and ground state.", "A real form can lie above another if it is made at high pressure or temperature. DFT can also misrank two forms, as r²SCAN puts rutile above anatase, and hcp Co above bcc."], "values": {"electron_phonon_coupling_lambda": 0.3, "lambda_by_the_element_that_moves": {"Y": 0.07, "Ni": 0.13, "Ga": 0.1}, "three_lowest_branches_share_of_lambda_percent": 14, "most_strongly_coupled_share_of_the_zone_that_gives_half_of_lambda_percent": 46, "superconducting_temperature_K": 0.0, "superconducting_temperature_at_other_mu_star_K": {"0.10": 0, "0.16": 0}, "superconducting_temperature_anisotropic_K": 0.0, "sommerfeld_coefficient_with_phonon_enhancement_mJ_per_K2_per_mol_of_formula_units": 8.5, "states_of_both_spins_at_fermi_level_per_eV_per_atom": 0.46, "plasma_energy_eV": 4.0, "root_mean_square_fermi_speed_1e6_m_per_s": 0.44, "coupling_weighted_logarithmic_mean_phonon_energy_meV": 15, "coupling_weighted_root_mean_square_phonon_energy_meV": 18, "lambda_times_mean_square_phonon_energy_meV2": 94, "phonon_energy_below_which_half_of_lambda_lies_meV": 15, "highest_phonon_energy_meV": 40}, "structure": {"cell": {"a": 8.864, "c": 3.88}, "sites": [["Y", "1a", 0, 0, 0], ["Y", "2d", "1/3", "2/3", 0.5], ["Ni", "3f", 0.5, 0, 0], ["Ni", "6l", 0.1796, 0.3592, 0], ["Ga", "6k", 0.3159, 0, 0.5]], "relaxed_in": "r²SCAN", "starting_structure": "a measured one from the Crystallography Open Database"}, "ground_state": {"method": "r²SCAN", "program": "dft", "energy_above_hull_meV_per_atom": 14, "magnetic_order": "none"}, "notes_on_the_results": {"notes": ["The remaining notes are on the crystal's structure and ground state.", "The crystal lies 14 meV per atom above another structure of this formula, one built by analogy with a form of TbNi₃Ga₂, in space group P-62m."]}, "run_times": {"this_property": ["r²SCAN single point (18 atoms, 54 k-points): 8 s on 4 vCPUs (Intel Xeon).", "r²SCAN single point (18 atoms, 468 k-points): 14 s on 16 vCPUs (Intel Xeon).", "r²SCAN relaxation (18 atoms, 250 k-points, 3 steps): 12 s on 16 vCPUs (AMD EPYC).", "r²SCAN DFPT electron–phonon coupling with its ground state, Boltzmann resistivity and Eliashberg equations (18 atoms, 324 k-points, 12-point q-mesh, 6,144-point fine k- and q-mesh): 28 min on 60 vCPUs (AMD EPYC).", "Together these used 28 vCPU-hours."]}}